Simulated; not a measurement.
{"formula": "LaCrReO6", "space_group": "P-31c", "property": "relaxed structure and formation energy", "method": {"name": "r²SCAN+U (U = 1 eV on Cr)", "program": "dft", "known_error": "On oxides and halides with a U in our tests, it missed measured formation enthalpies by 0.03 eV per atom and volumes by 1% on average. Its competing phases and elements may have used any of our builds. Put on one zero, their energies agreed within 0.13 meV per atom in nine of ten, but about one magnetic run in fifty ended in another state."}, "notes": ["A learned potential took the relaxation's first steps, and DFT finished it. No distortion of lower symmetry was looked for, except any that an order of spins or orbitals brings, so the crystal may be unstable against one.", "The values with spin–orbit coupling rest on a further run, with no atom moved and the spins started along c. All the others leave it out.", "The hull is built from a list of measured and predicted phases of these elements, in the same method. Most of those were relaxed by a learned potential and then loosely by DFT, which in a few left the potential's cell as it was.", "The energies of the metals with a U, and of O₂, F₂ and Cl₂, each have a shift that is fitted to measured formation enthalpies.", "Its gap is called direct or indirect in the zone of the magnetic cell, which is twice as large as the crystal's primitive cell and folds its bands.", "The magnetic orders were compared without spin–orbit coupling, which is strong on Re, and can change which is lowest.", "r²SCAN+U can choose the wrong magnetic order, or give one to a crystal that really has none."], "caution": "Some of these results are doubtful; see the notes after them.", "structure": {"cell": {"a": 5.167, "c": 10.281}, "sites": [["La", "2b", 0, 0, 0], ["Cr", "2c", "1/3", "2/3", 0.25], ["Re", "2d", "2/3", "1/3", 0.25], ["O", "12i", 0.0084, 0.3778, 0.6464]], "relaxed_in": "r²SCAN+U (U = 1 eV on Cr)", "before_relaxation": {"source": "a calculated one from the Open Quantum Materials Database", "space_group": "P-31c", "cell": {"a": 5.186, "c": 10.153}, "sites": [["La", "2b", 0, 0, 0], ["Cr", "2c", "1/3", "2/3", 0.25], ["Re", "2d", "2/3", "1/3", 0.25], ["O", "12i", 0.0095, 0.376, 0.6435]]}}, "values": {"formation_energy_eV_per_atom": -2.569, "energy_above_hull_meV_per_atom": 42, "band_gap_eV": 0.33, "gap_is_direct": false, "least_direct_gap_eV": 0.36, "density_g_per_cm3": 6.61, "volume_Å3_per_atom": 13.21, "magnetic_order": "antiferromagnetic", "kind_of_order_is_decided_in_this_method": false, "net_moment_μB_per_formula_unit": 0.0, "formation_energy_with_spin_orbit_eV_per_atom": -2.565, "band_gap_with_spin_orbit_eV": 0.29, "dimensions_of_bonding": 3, "is_polar": false, "nearest_neighbours_Å": {"Re–O": 1.92, "Cr–O": 1.97, "La–O": 2.45}, "neighbours": {"La": "6 O at 2.45 Å [LaO₆ octahedron, angles 86 to 94°]", "Cr": "6 O at 1.97 Å [CrO₆ octahedron, angles 78 to 95°]", "Re": "6 O at 1.92 Å [ReO₆ octahedron, angles 81 to 95°]", "O": "1 Re at 1.92 Å, 1 Cr at 1.97 Å (Re–O–Cr 100°) and 1 La at 2.45 Å"}, "shortest_distances_of_other_pairs_Å": {"Cr–Re": 2.98, "La–Cr": 3.94, "La–Re": 3.94}, "lowest_mixture_of_other_formulas": [{"formula": "LaCrO3", "space_group": "Pnma", "share_of_atoms": 0.556, "formation_energy_eV_per_atom": -3.199, "structure_is_from": "the Materials Project"}, {"formula": "ReO3", "space_group": "Pm-3m", "share_of_atoms": 0.444, "formation_energy_eV_per_atom": -1.876, "structure_is_from": "the Materials Project"}], "energy_above_that_mixture_meV_per_atom": 42}, "notes_on_the_results": {"notes": ["The lowest orders lie so close that the rougher and the final runs rank them differently, so the kind of order isn't decided.", "Through its 6 O, La shares corners with 6 Cr and 6 Re. Through its 6 O, Cr shares edges with 3 Re, and corners with 6 La. Through its 6 O, Re shares edges with 3 Cr, and corners with 6 La.", "The formation energy is relative to double hcp La, Cr's fitted energy, hcp Re and O₂'s fitted energy.", "Another structure of this formula, one from the Materials Project in space group Cm, lies 51 meV per atom above the crystal.", "In its magnetic order, a distortion strains the crystal by up to 1.0% and shifts atoms by up to 0.06 Å, which is averaged out in the structure that is given. Before that averaging, Re has 6 O (2 at 1.88, 2 at 1.92 and 2 at 1.95 Å); Cr has 6 O (2 at 1.96, 2 at 1.97 and 2 at 2.00 Å).", "Occupations of the d shells' natural orbitals, out of 1 for each spin, with U = 1 eV on Cr: Cr, majority 0.97 × 3, 0.33, 0.29 and minority 0.24 × 2, 0.10, 0.09, 0.08.", "The electrons with a U may settle in several states, and this is the lowest that a search found in this cell.", "Spin–orbit coupling changes the gap by at most a third, and on average narrows the direct gaps by under a third of the least one, so the bands are taken not to be inverted by it. Its band edges weren't searched for again with spin–orbit coupling, so its gap with that may be too wide.", "The crystal has moments on Re, which has no U, and in our tests on such compounds the gap in r²SCAN+U was typically a third of HSE06's."]}, "run_times": {"relaxation_and_ground_state": ["The learned potential PET-OMat, first guess at the structure, which DFT may not use (18 atoms): 8 s on 4 vCPUs (Intel Xeon).", "r²SCAN+U single point, 14 runs: from 12 s (18 atoms, 75 k-points, light settings) to 55 s (18 atoms, 75 k-points, spin-polarised, light settings) on 4 vCPUs (Intel Xeon), summing to 6.4 min.", "r²SCAN+U single point, 16 runs (spin-polarised): from 5 s (36 atoms, 50 k-points, light settings) to 1.9 min (36 atoms, 128 k-points) on 16 vCPUs, summing to 8.1 min.", "r²SCAN+U search for the lowest filling of the orbitals, 3 runs (spin-polarised, light settings): from 20 s (36 atoms, 6 k-points) to 2.6 min (18 atoms, 12 k-points) on 4 vCPUs (Intel Xeon), summing to 4.2 min.", "r²SCAN+U relaxation, 5 runs (spin-polarised): from 16 s (18 atoms, 108 k-points, 6 steps) to 2.7 min (36 atoms, 54 k-points, 8 steps) on 16 vCPUs, summing to 5.9 min.", "r²SCAN+U single point with band energies, 3 runs (36 atoms, spin-polarised): from 37 s (36 k-points, bands at 14 k-points) to 2.6 min (128 k-points, bands at 120 k-points) on 16 vCPUs (Intel Xeon), summing to 4.4 min.", "r²SCAN+U+SOC single point with band energies (36 atoms, 36 k-points, bands at 14 k-points): 2.1 min on 16 vCPUs (Intel Xeon).", "Together these used 6.2 vCPU-hours."]}}